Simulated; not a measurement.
{"subject": "A step of wet etching: the Ge–O bond of GeCl₂(OH)–OGeH₃, attacked in water by HF₂⁻, with 3 further water molecules", "context": "The cluster is a free molecule that stands for one site of GeO₂, with no lattice to hold it. The etchant is met in buffered and dilute HF. Clusters and etchants are crossed systematically, so this needn't be a workable etch, and one step's rate isn't a film's etch rate.", "cluster_smiles": "[OH][Ge:1]([Cl])([Cl])[O:2][GeH3]", "etchant_smiles": "[F-:3].F", "numbered_atoms": "1 is the centre, 2 leaves it, and 3 or an atom like it attacks. Protons on N, O, S and halogens are free to move, so the names are of the starting forms.", "total_charge": -1, "method": {"search": "A learned potential (OrbMol-v2), with a correction for the solvent that we fitted to DFT, searched at random for the complexes, intermediates and saddles, with protons passing directly or by way of the other molecules. It kept only paths on which the named etchant breaks the named bond, though a water may bind the centre too, and which leave the cluster's other bonds whole. So an attack by another of the molecules, on another bond or on a capping group may be faster. Most of that search ran on a quicker network that we taught to copy the potential, which then refined the lowest. All structures are closed shells, so no path by way of radicals, or of the solid's own electrons and holes, was searched.", "structures_and_vibrations": "B3LYP-D4 in PySCF, in a C-PCM continuum of water with SMD's radii (but at least 2 Å for metals), then converged the lowest candidates, followed each saddle downhill to both its ends by relaxations in short steps, and gave the vibrations, by differences of its forces. Its basis is def2-SVP on H to F, and def2-TZVP on heavier atoms without the main groups' f functions, with diffuse functions on N, chalcogens and halogens. Every structure, vibration and energy here is from DFT or beyond. ", "energies": "Final energies are single points by PySCF, in the def2-TZVPD basis with density fitting, in SMD's continuum of water at 25 °C, with SMD18's radii for Br and I and at least 2 Å for each metal. Elements past Kr have def2's scalar-relativistic core potentials, and there is no other relativity, no spin–orbit coupling and no counterpoise correction. The second continuum is C-PCM, with 1.2 times the van der Waals radii (1.32 Å for H, and at least 2.4 Å for metals) and no surface tensions. The values in a vacuum are on the same structures. There most ions with two or more negative charges don't bind their last electrons, which only the basis holds in. CCSD(T) is a composite estimate of its basis limit in a vacuum, with ωB97M-V's solvation energy added: Hartree–Fock in quadruple zeta, MP2's correlation extrapolated from triple and quadruple zeta (both by PySCF), and Psi4's DLPNO-CCSD(T) less its local MP2 in triple zeta, with its normal cut-offs, but for a tight one on pairs and looser ones on triples. The bases are jun-cc-pV(n+d)Z for H, B to F and Al to Cl, cc-pwCVnZ for the d block, and aug-cc-pwCVnZ less its highest diffuse shell for the heavier p block, with core potentials from Cu on. The d block's outer cores and the heavier p block's d shells are correlated, and other cores are frozen. On 14 small reactions of ours, the local approximation was 0.014 eV (0.6% of their mean size) from canonical CCSD(T) on average, and at most 0.04 eV (3%), and bound every complex a little too weakly.", "charges_and_bond_orders": "Charges, Wiberg's bond orders (both in intrinsic atomic orbitals) and frontier levels are ωB97M-V's in SMD. Atoms are numbered by their lines in that point's own structure, and angles are in degrees.", "free_energies": "A free energy adds to each method's energy the zero-point and thermal terms of a rigid rotor and harmonic oscillator, with Grimme's free-rotor entropy for soft modes, at 1 mol/L. Each state is the lowest arrangement that was found for it, with no symmetry number or entropy of conformers, so values are for one bond. Changes of conformer and of hydrogen bonds, the moves of protons away from an intermediate's centre or within the reactants' and products' complexes, and a metal's uptake of water are all taken to be fast.", "barriers_and_rates": "The barrier is the largest rise in free energy along the path, from the separate reactants, their complex, or any intermediate that is reached before that rise's top. B3LYP-D4, with estimated thermal terms, judges which minima off the path are so reached. But where such a minimum seemed deep enough to raise the barrier, and its way in lay within about 30 kJ/mol of that top, ωB97M-V at 25 °C settles it for all methods. Every method's barrier is along the path that is lowest by ωB97M-V, which needn't be its own lowest. Rates are Eyring's, with no tunnelling or recrossing. The continuum is that of pure water at 25 °C at every temperature, which is a rough stand-in for a hot or concentrated bath, and its own entropy is counted in the energy. Bringing molecules together costs a gas's entropy here, so a barrier from the separate reactants probably grows too fast with temperature, by roughly 15 kJ/mol in 100 K, and these rates give no reliable activation energy."}, "known_errors": "These calculations missed their check against measurements, in every method. On 31 measured rates of molecules in water, ωB97M-V's barriers are 13 kJ/mol (17%) off on average, which is over a hundredfold in rate. It orders 49 of 53 clearly different pairs of molecules' rates rightly, but its differences are about as far off as the measured ones are large. Against 19 etch rates of Si, Ge and their compounds, each taken as one site's barrier, it's 27 kJ/mol (30%) off, and orders only 16 of 21 clear pairs rightly, so it doesn't predict selectivities. Its 22 activation energies are 30 kJ/mol (51%) too low on average. No molecule tested an oxidation, fluoride's attack on Si, or any bond of Si or Ge but Si–O, and nothing tested HfO₂, ZrO₂, a low-k film or any III–V compound but AlN. In our own tests, three new searches in place of the one, with an earlier and less thorough way of following them up, moved 102 barriers by 4 kJ/mol (6%) on average, 13 of them by over 10, and by at most 26. Converging and vibrating the structures again in a triple-zeta basis on every atom moved 21 smaller cases' barriers by 1.2 kJ/mol (1.4%) on average, and by at most 4. The forces leave out the grid's response. Adding it, on a finer grid, moved 34 structures' free energies by 0.3 kJ/mol on average (0.4% of a typical barrier), and by at most 3.", "separate_reactants": {"about": "The zero of every level is the cluster alone at 1 mol/L, and the etchant together with its waters at 1 mol/L, each in the continuum. The etchant's waters are arranged as in a further search, for forms with fewer hydrogen bonds, whose softer vibrations lower the free energy. ", "cluster": {"centre": "Ge2", "centre's_charge": 1.45, "centre's_neighbours": [{"atoms": "Ge2–O5", "group": "O(Ge), which leaves", "length_ang": 1.736, "bond_order": 0.85, "charge": -0.92, "hydrogen_bonds_accepted": 0}, {"atoms": "Ge2–O1", "group": "OH", "length_ang": 1.766, "bond_order": 0.8, "charge": -0.84, "hydrogen_bonds_accepted": 0, "angle_from_the_leaving_atom": 105}, {"atoms": "Ge2–Cl3", "group": "Cl", "length_ang": 2.168, "bond_order": 0.84, "charge": -0.33, "hydrogen_bonds_accepted": 0, "angle_from_the_leaving_atom": 112}, {"atoms": "Ge2–Cl4", "group": "Cl", "length_ang": 2.168, "bond_order": 0.84, "charge": -0.33, "hydrogen_bonds_accepted": 0, "angle_from_the_leaving_atom": 112}], "highest_filled_eV": -11.088, "lowest_empty_eV": 0.203, "imaginary_modes_counted_as_real_per_cm": ["27i"]}, "etchant_with_its_waters": {"molecules": "HF₂⁻ + 3 H₂O", "highest_filled_eV": -11.33, "imaginary_modes_counted_as_real_per_cm": ["52i"]}}, "mechanism": "associative: the centre takes a new group, and the bond breaks afterwards", "lowest_path_found": [{"point": "the reactants' complex", "molecules": "Ge₂H₄O₂Cl₂ + HF₂⁻ + 3 H₂O", "free_energy_at_25_C_kJ_per_mol": {"ωB97M-V": 27.8, "PBE0-D3(BJ)": 23.2, "r²SCAN-D4": 17.3, "LC-ωPBE-D3(BJ)": 31.6, "ωB97M-V in C-PCM": 29.8}, "energy_without_thermal_terms_by_ωB97M-V_kJ_per_mol": -50.3, "centre": "Ge2", "centre's_charge": 1.43, "centre's_neighbours": [{"atoms": "Ge2–O5", "group": "O(Ge), which leaves", "length_ang": 1.759, "bond_order": 0.78, "charge": -0.9, "hydrogen_bonds_accepted": 2}, {"atoms": "Ge2–O1", "group": "OH", "length_ang": 1.747, "bond_order": 0.86, "charge": -0.87, "hydrogen_bonds_accepted": 0, "angle_from_the_leaving_atom": 112}, {"atoms": "Ge2–Cl3", "group": "Cl", "length_ang": 2.16, "bond_order": 0.87, "charge": -0.32, "hydrogen_bonds_accepted": 0, "angle_from_the_leaving_atom": 110}, {"atoms": "Ge2–Cl4", "group": "Cl", "length_ang": 2.169, "bond_order": 0.84, "charge": -0.33, "hydrogen_bonds_accepted": 0, "angle_from_the_leaving_atom": 108}]}, {"point": "saddle 1", "what": "Between the two ends of its descents, Ge2–F7 forms.", "unstable_mode_per_cm": "34i", "that_mode_mostly_changes": ["Ge2–F7"], "free_energy_at_25_C_kJ_per_mol": {"ωB97M-V": 42.7, "PBE0-D3(BJ)": 46.8, "r²SCAN-D4": 37.1, "LC-ωPBE-D3(BJ)": 51.0, "ωB97M-V in C-PCM": 33.9}, "energy_without_thermal_terms_by_ωB97M-V_kJ_per_mol": -36.5, "centre": "Ge2", "centre's_charge": 1.43, "centre's_neighbours": [{"atoms": "Ge2–O5", "group": "O(Ge), which leaves", "length_ang": 1.756, "bond_order": 0.8, "charge": -0.91, "hydrogen_bonds_accepted": 1}, {"atoms": "Ge2–O1", "group": "OH", "length_ang": 1.759, "bond_order": 0.82, "charge": -0.87, "hydrogen_bonds_accepted": 0, "angle_from_the_leaving_atom": 121}, {"atoms": "Ge2–Cl3", "group": "Cl", "length_ang": 2.211, "bond_order": 0.78, "charge": -0.39, "hydrogen_bonds_accepted": 0, "angle_from_the_leaving_atom": 100}, {"atoms": "Ge2–Cl4", "group": "Cl", "length_ang": 2.162, "bond_order": 0.86, "charge": -0.32, "hydrogen_bonds_accepted": 0, "angle_from_the_leaving_atom": 116}, {"atoms": "Ge2–F7", "group": "F", "length_ang": 2.633, "bond_order": 0.09, "charge": -0.62, "hydrogen_bonds_accepted": 2, "angle_from_the_leaving_atom": 76}]}, {"point": "intermediate 1", "what": "an adduct", "molecules": "Ge₂H₄O₂Cl₂F⁻ + HF + 3 H₂O", "free_energy_at_25_C_kJ_per_mol": {"ωB97M-V": 6.1, "PBE0-D3(BJ)": 8.3, "r²SCAN-D4": -3.4, "LC-ωPBE-D3(BJ)": 15.5, "ωB97M-V in C-PCM": -4.7}, "energy_without_thermal_terms_by_ωB97M-V_kJ_per_mol": -74.1, "centre": "Ge2", "centre's_charge": 1.48, "centre's_neighbours": [{"atoms": "Ge2–O5", "group": "O(Ge), which leaves", "length_ang": 1.781, "bond_order": 0.74, "charge": -0.9, "hydrogen_bonds_accepted": 1}, {"atoms": "Ge2–O1", "group": "OH", "length_ang": 1.806, "bond_order": 0.72, "charge": -0.82, "hydrogen_bonds_accepted": 1, "angle_from_the_leaving_atom": 121}, {"atoms": "Ge2–Cl3", "group": "Cl", "length_ang": 2.204, "bond_order": 0.8, "charge": -0.36, "hydrogen_bonds_accepted": 0, "angle_from_the_leaving_atom": 118}, {"atoms": "Ge2–Cl4", "group": "Cl", "length_ang": 2.371, "bond_order": 0.58, "charge": -0.51, "hydrogen_bonds_accepted": 0, "angle_from_the_leaving_atom": 93}, {"atoms": "Ge2–F8", "group": "F", "length_ang": 1.854, "bond_order": 0.47, "charge": -0.61, "hydrogen_bonds_accepted": 1, "angle_from_the_leaving_atom": 90}]}, {"point": "saddle 2", "what": "Between the two ends of its descents, Ge2–F8 forms, H12 moves from F8 to O9, H16 moves from O10 to O5 and H20 moves from O9 to O10.", "unstable_mode_per_cm": "156i", "that_mode_mostly_changes": ["F8–H12", "Ge2–F8", "O9–H12"], "free_energy_at_25_C_kJ_per_mol": {"ωB97M-V": 33.0, "PBE0-D3(BJ)": 44.6, "r²SCAN-D4": 20.2, "LC-ωPBE-D3(BJ)": 47.1, "ωB97M-V in C-PCM": 24.2}, "energy_without_thermal_terms_by_ωB97M-V_kJ_per_mol": -42.7, "centre": "Ge2", "centre's_charge": 1.47, "centre's_neighbours": [{"atoms": "Ge2–O5", "group": "O(Ge), which leaves", "length_ang": 1.822, "bond_order": 0.68, "charge": -0.9, "hydrogen_bonds_accepted": 1}, {"atoms": "Ge2–O1", "group": "OH", "length_ang": 1.828, "bond_order": 0.7, "charge": -0.88, "hydrogen_bonds_accepted": 0, "angle_from_the_leaving_atom": 161}, {"atoms": "Ge2–Cl3", "group": "Cl", "length_ang": 2.265, "bond_order": 0.69, "charge": -0.46, "hydrogen_bonds_accepted": 0, "angle_from_the_leaving_atom": 99}, {"atoms": "Ge2–Cl4", "group": "Cl", "length_ang": 2.306, "bond_order": 0.65, "charge": -0.48, "hydrogen_bonds_accepted": 0, "angle_from_the_leaving_atom": 90}, {"atoms": "Ge2–F7", "group": "F", "length_ang": 1.861, "bond_order": 0.47, "charge": -0.62, "hydrogen_bonds_accepted": 0, "angle_from_the_leaving_atom": 90}, {"atoms": "Ge2–F8", "group": "F", "length_ang": 2.391, "bond_order": 0.15, "charge": -0.56, "hydrogen_bonds_accepted": 2, "angle_from_the_leaving_atom": 81}], "other_changing_bonds": [{"atoms": "F8–H12", "length_ang": 1.16, "bond_order": 0.39}, {"atoms": "O9–H12", "length_ang": 1.189, "bond_order": 0.44}]}, {"point": "intermediate 2", "what": "an adduct", "molecules": "Ge₂H₅O₂Cl₂F₂⁻ + 3 H₂O", "free_energy_at_25_C_kJ_per_mol": {"ωB97M-V": -8.2, "PBE0-D3(BJ)": 6.5, "r²SCAN-D4": -16.1, "LC-ωPBE-D3(BJ)": 9.6, "ωB97M-V in C-PCM": -24.8}, "energy_without_thermal_terms_by_ωB97M-V_kJ_per_mol": -97.2, "centre": "Ge2", "centre's_charge": 1.5, "centre's_neighbours": [{"atoms": "Ge2–O5", "group": "OH(Ge), which leaves", "length_ang": 1.954, "bond_order": 0.45, "charge": -0.78, "hydrogen_bonds_accepted": 0}, {"atoms": "Ge2–O1", "group": "OH", "length_ang": 1.86, "bond_order": 0.62, "charge": -0.86, "hydrogen_bonds_accepted": 1, "angle_from_the_leaving_atom": 88}, {"atoms": "Ge2–Cl3", "group": "Cl", "length_ang": 2.323, "bond_order": 0.64, "charge": -0.49, "hydrogen_bonds_accepted": 0, "angle_from_the_leaving_atom": 178}, {"atoms": "Ge2–Cl4", "group": "Cl", "length_ang": 2.319, "bond_order": 0.65, "charge": -0.48, "hydrogen_bonds_accepted": 0, "angle_from_the_leaving_atom": 89}, {"atoms": "Ge2–F7", "group": "F", "length_ang": 1.841, "bond_order": 0.49, "charge": -0.62, "hydrogen_bonds_accepted": 0, "angle_from_the_leaving_atom": 86}, {"atoms": "Ge2–F8", "group": "F", "length_ang": 1.857, "bond_order": 0.47, "charge": -0.6, "hydrogen_bonds_accepted": 1, "angle_from_the_leaving_atom": 89}]}, {"point": "saddle 3", "what": "Between the two ends of its descents, Ge2–O5 breaks.", "unstable_mode_per_cm": "47i", "that_mode_mostly_changes": ["Ge2–O5"], "free_energy_at_25_C_kJ_per_mol": {"ωB97M-V": 21.1, "PBE0-D3(BJ)": 33.1, "r²SCAN-D4": 13.8, "LC-ωPBE-D3(BJ)": 36.3, "ωB97M-V in C-PCM": 6.2}, "energy_without_thermal_terms_by_ωB97M-V_kJ_per_mol": -65.0, "centre": "Ge2", "centre's_charge": 1.5, "centre's_neighbours": [{"atoms": "Ge2–O5", "group": "OH(Ge), which leaves", "length_ang": 2.9, "bond_order": 0.07, "charge": -0.82, "hydrogen_bonds_accepted": 1}, {"atoms": "Ge2–O1", "group": "OH", "length_ang": 1.807, "bond_order": 0.72, "charge": -0.85, "hydrogen_bonds_accepted": 1, "angle_from_the_leaving_atom": 75}, {"atoms": "Ge2–Cl3", "group": "Cl", "length_ang": 2.217, "bond_order": 0.76, "charge": -0.41, "hydrogen_bonds_accepted": 0, "angle_from_the_leaving_atom": 179}, {"atoms": "Ge2–Cl4", "group": "Cl", "length_ang": 2.251, "bond_order": 0.74, "charge": -0.4, "hydrogen_bonds_accepted": 0, "angle_from_the_leaving_atom": 78}, {"atoms": "Ge2–F7", "group": "F", "length_ang": 1.828, "bond_order": 0.52, "charge": -0.62, "hydrogen_bonds_accepted": 0, "angle_from_the_leaving_atom": 82}, {"atoms": "Ge2–F8", "group": "F", "length_ang": 1.835, "bond_order": 0.51, "charge": -0.62, "hydrogen_bonds_accepted": 0, "angle_from_the_leaving_atom": 85}]}, {"point": "the products' complex", "molecules": "GeHOCl₂F₂⁻ + GeH₄O + 3 H₂O", "free_energy_at_25_C_kJ_per_mol": {"ωB97M-V": 1.9, "PBE0-D3(BJ)": 9.1, "r²SCAN-D4": -6.3, "LC-ωPBE-D3(BJ)": 14.3, "ωB97M-V in C-PCM": -10.9}, "energy_without_thermal_terms_by_ωB97M-V_kJ_per_mol": -82.5, "centre": "Ge2", "centre's_charge": 1.5, "centre's_neighbours": [{"atoms": "Ge2–O5", "group": "OH(Ge), which leaves", "length_ang": 4.501, "bond_order": 0, "charge": -0.87, "hydrogen_bonds_accepted": 1}, {"atoms": "Ge2–O1", "group": "OH", "length_ang": 1.785, "bond_order": 0.75, "charge": -0.84, "hydrogen_bonds_accepted": 1}, {"atoms": "Ge2–Cl3", "group": "Cl", "length_ang": 2.203, "bond_order": 0.8, "charge": -0.38, "hydrogen_bonds_accepted": 0}, {"atoms": "Ge2–Cl4", "group": "Cl", "length_ang": 2.205, "bond_order": 0.79, "charge": -0.37, "hydrogen_bonds_accepted": 0}, {"atoms": "Ge2–F7", "group": "F", "length_ang": 1.836, "bond_order": 0.5, "charge": -0.63, "hydrogen_bonds_accepted": 0}, {"atoms": "Ge2–F8", "group": "F", "length_ang": 1.866, "bond_order": 0.47, "charge": -0.61, "hydrogen_bonds_accepted": 1}]}], "barrier": {"at_25_C_kJ_per_mol": {"ωB97M-V": 42.7, "PBE0-D3(BJ)": 46.8, "r²SCAN-D4": 37.1, "LC-ωPBE-D3(BJ)": 51.0, "ωB97M-V in C-PCM": 33.9}, "range_over_the_methods_kJ_per_mol": 17.1, "that_range_as_percent_of_ωB97M-V's_barrier": 40, "by_ωB97M-V_it_runs": "from the separate reactants to saddle 1", "its_parts_by_ωB97M-V_kJ_per_mol": {"energy_in_a_vacuum": -86.5, "the_continuum": 50.0, "zero_point_energy": 12.8, "thermal_enthalpy": -6.4, "minus_T_times_entropy": 72.8}, "the_same_rise_by_the_structures'_B3LYP-D4_kJ_per_mol": 44.1}, "rates": [{"celsius": 25, "barrier_by_ωB97M-V_kJ_per_mol": 42.7, "log10_of_the_rate_per_second_with_1_mol_per_L_of_etchant": {"ωB97M-V": 5.3, "PBE0-D3(BJ)": 4.6, "r²SCAN-D4": 6.3, "LC-ωPBE-D3(BJ)": 3.9, "ωB97M-V in C-PCM": 6.9}, "log10_of_the_dilute_rate_constant_from_the_separate_reactants_by_ωB97M-V_L_per_mol_s": 5.3}, {"celsius": 80, "barrier_by_ωB97M-V_kJ_per_mol": 55.5, "log10_of_the_rate_per_second_with_1_mol_per_L_of_etchant": {"ωB97M-V": 4.7, "PBE0-D3(BJ)": 4.0, "r²SCAN-D4": 5.5, "LC-ωPBE-D3(BJ)": 3.4, "ωB97M-V in C-PCM": 5.9}}], "another_path": {"mechanism": "associative: the centre takes a new group, and the bond breaks afterwards", "points": ["the reactants' complex", "saddle 1", "intermediate 1", {"point": "saddle 4", "what": "Between the two ends of its descents, Ge2–O10 forms.", "unstable_mode_per_cm": "70i", "that_mode_mostly_changes": ["Ge2–O10"], "free_energy_at_25_C_kJ_per_mol": {"ωB97M-V": 31.1, "PBE0-D3(BJ)": 39.9, "r²SCAN-D4": 22.6, "LC-ωPBE-D3(BJ)": 44.2, "ωB97M-V in C-PCM": 19.4}, "energy_without_thermal_terms_by_ωB97M-V_kJ_per_mol": -50.4, "centre": "Ge2", "centre's_charge": 1.47, "centre's_neighbours": [{"atoms": "Ge2–O5", "group": "O(Ge), which leaves", "length_ang": 1.844, "bond_order": 0.62, "charge": -0.86, "hydrogen_bonds_accepted": 1}, {"atoms": "Ge2–O1", "group": "OH", "length_ang": 1.826, "bond_order": 0.69, "charge": -0.84, "hydrogen_bonds_accepted": 1, "angle_from_the_leaving_atom": 88}, {"atoms": "Ge2–Cl3", "group": "Cl", "length_ang": 2.308, "bond_order": 0.68, "charge": -0.46, "hydrogen_bonds_accepted": 0, "angle_from_the_leaving_atom": 161}, {"atoms": "Ge2–Cl4", "group": "Cl", "length_ang": 2.209, "bond_order": 0.77, "charge": -0.4, "hydrogen_bonds_accepted": 0, "angle_from_the_leaving_atom": 100}, {"atoms": "Ge2–F7", "group": "F", "length_ang": 1.82, "bond_order": 0.53, "charge": -0.59, "hydrogen_bonds_accepted": 0, "angle_from_the_leaving_atom": 88}, {"atoms": "Ge2–O10", "group": "OH₂", "length_ang": 3.115, "bond_order": 0.05, "charge": -0.81, "hydrogen_bonds_accepted": 0, "angle_from_the_leaving_atom": 77}]}, {"point": "intermediate 3", "what": "an adduct", "molecules": "Ge₂H₆O₃Cl₂F⁻ + HF + 2 H₂O", "free_energy_at_25_C_kJ_per_mol": {"ωB97M-V": 14.6, "PBE0-D3(BJ)": 26.1, "r²SCAN-D4": 3.3, "LC-ωPBE-D3(BJ)": 29.5, "ωB97M-V in C-PCM": -6.2}, "energy_without_thermal_terms_by_ωB97M-V_kJ_per_mol": -72.9, "centre": "Ge2", "centre's_charge": 1.47, "centre's_neighbours": [{"atoms": "Ge2–O5", "group": "O(Ge), which leaves", "length_ang": 1.866, "bond_order": 0.58, "charge": -0.87, "hydrogen_bonds_accepted": 1}, {"atoms": "Ge2–O1", "group": "OH₂", "length_ang": 2.078, "bond_order": 0.35, "charge": -0.69, "hydrogen_bonds_accepted": 0, "angle_from_the_leaving_atom": 88}, {"atoms": "Ge2–Cl3", "group": "Cl", "length_ang": 2.343, "bond_order": 0.62, "charge": -0.5, "hydrogen_bonds_accepted": 0, "angle_from_the_leaving_atom": 174}, {"atoms": "Ge2–Cl4", "group": "Cl", "length_ang": 2.3, "bond_order": 0.66, "charge": -0.48, "hydrogen_bonds_accepted": 0, "angle_from_the_leaving_atom": 93}, {"atoms": "Ge2–F7", "group": "F", "length_ang": 1.845, "bond_order": 0.49, "charge": -0.61, "hydrogen_bonds_accepted": 0, "angle_from_the_leaving_atom": 89}, {"atoms": "Ge2–O10", "group": "OH", "length_ang": 1.847, "bond_order": 0.63, "charge": -0.85, "hydrogen_bonds_accepted": 1, "angle_from_the_leaving_atom": 90}]}, {"point": "saddle 5", "what": "Between the two ends of its descents, H20 moves from O10 to O11 and H22 moves from F8 to O5.", "unstable_mode_per_cm": "579i", "that_mode_mostly_changes": ["O11–H20", "O10–H20"], "free_energy_at_25_C_kJ_per_mol": {"ωB97M-V": 27.1, "PBE0-D3(BJ)": 31.9, "r²SCAN-D4": 7.2, "LC-ωPBE-D3(BJ)": 36.6, "ωB97M-V in C-PCM": 9.7}, "energy_without_thermal_terms_by_ωB97M-V_kJ_per_mol": -55.8, "centre": "Ge2", "centre's_charge": 1.48, "centre's_neighbours": [{"atoms": "Ge2–O5", "group": "OH(Ge), which leaves", "length_ang": 1.936, "bond_order": 0.47, "charge": -0.8, "hydrogen_bonds_accepted": 0}, {"atoms": "Ge2–O1", "group": "OH", "length_ang": 1.854, "bond_order": 0.62, "charge": -0.86, "hydrogen_bonds_accepted": 1, "angle_from_the_leaving_atom": 88}, {"atoms": "Ge2–Cl3", "group": "Cl", "length_ang": 2.329, "bond_order": 0.64, "charge": -0.49, "hydrogen_bonds_accepted": 0, "angle_from_the_leaving_atom": 177}, {"atoms": "Ge2–Cl4", "group": "Cl", "length_ang": 2.336, "bond_order": 0.63, "charge": -0.49, "hydrogen_bonds_accepted": 0, "angle_from_the_leaving_atom": 89}, {"atoms": "Ge2–F7", "group": "F", "length_ang": 1.839, "bond_order": 0.5, "charge": -0.61, "hydrogen_bonds_accepted": 0, "angle_from_the_leaving_atom": 86}, {"atoms": "Ge2–O10", "group": "OH₂", "length_ang": 1.945, "bond_order": 0.48, "charge": -0.74, "hydrogen_bonds_accepted": 0, "angle_from_the_leaving_atom": 91}], "other_changing_bonds": [{"atoms": "O5–H22", "length_ang": 1.071, "bond_order": 0.58}, {"atoms": "F8–H22", "length_ang": 1.338, "bond_order": 0.25}, {"atoms": "O10–H20", "length_ang": 1.189, "bond_order": 0.44}, {"atoms": "O11–H20", "length_ang": 1.231, "bond_order": 0.4}]}, {"point": "intermediate 4", "what": "an adduct", "molecules": "Ge₂H₆O₃Cl₂F⁻ + HF + 2 H₂O", "free_energy_at_25_C_kJ_per_mol": {"ωB97M-V": 17.9, "PBE0-D3(BJ)": 27.8, "r²SCAN-D4": 9.3, "LC-ωPBE-D3(BJ)": 31.2, "ωB97M-V in C-PCM": -1.6}, "energy_without_thermal_terms_by_ωB97M-V_kJ_per_mol": -67.1, "centre": "Ge2", "centre's_charge": 1.48, "centre's_neighbours": [{"atoms": "Ge2–O5", "group": "OH(Ge), which leaves", "length_ang": 2.003, "bond_order": 0.41, "charge": -0.78, "hydrogen_bonds_accepted": 0}, {"atoms": "Ge2–O1", "group": "OH", "length_ang": 1.881, "bond_order": 0.56, "charge": -0.8, "hydrogen_bonds_accepted": 1, "angle_from_the_leaving_atom": 88}, {"atoms": "Ge2–Cl3", "group": "Cl", "length_ang": 2.34, "bond_order": 0.62, "charge": -0.49, "hydrogen_bonds_accepted": 0, "angle_from_the_leaving_atom": 87}, {"atoms": "Ge2–Cl4", "group": "Cl", "length_ang": 2.339, "bond_order": 0.62, "charge": -0.48, "hydrogen_bonds_accepted": 0, "angle_from_the_leaving_atom": 88}, {"atoms": "Ge2–F7", "group": "F", "length_ang": 1.839, "bond_order": 0.51, "charge": -0.63, "hydrogen_bonds_accepted": 0, "angle_from_the_leaving_atom": 177}, {"atoms": "Ge2–O10", "group": "OH", "length_ang": 1.852, "bond_order": 0.62, "charge": -0.86, "hydrogen_bonds_accepted": 1, "angle_from_the_leaving_atom": 90}]}, {"point": "saddle 6", "what": "Between the two ends of its descents, Ge2–O5 breaks and H16 moves from O11 to F8.", "unstable_mode_per_cm": "55i", "that_mode_mostly_changes": ["Ge2–O5"], "free_energy_at_25_C_kJ_per_mol": {"ωB97M-V": 30.0, "PBE0-D3(BJ)": 36.7, "r²SCAN-D4": 19.5, "LC-ωPBE-D3(BJ)": 43.6, "ωB97M-V in C-PCM": 18.3}, "energy_without_thermal_terms_by_ωB97M-V_kJ_per_mol": -50.6, "centre": "Ge2", "centre's_charge": 1.48, "centre's_neighbours": [{"atoms": "Ge2–O5", "group": "OH(Ge), which leaves", "length_ang": 2.8, "bond_order": 0.09, "charge": -0.86, "hydrogen_bonds_accepted": 0}, {"atoms": "Ge2–O1", "group": "OH", "length_ang": 1.806, "bond_order": 0.73, "charge": -0.86, "hydrogen_bonds_accepted": 0, "angle_from_the_leaving_atom": 75}, {"atoms": "Ge2–Cl3", "group": "Cl", "length_ang": 2.359, "bond_order": 0.59, "charge": -0.51, "hydrogen_bonds_accepted": 0, "angle_from_the_leaving_atom": 85}, {"atoms": "Ge2–Cl4", "group": "Cl", "length_ang": 2.223, "bond_order": 0.76, "charge": -0.41, "hydrogen_bonds_accepted": 0, "angle_from_the_leaving_atom": 178}, {"atoms": "Ge2–F7", "group": "F", "length_ang": 1.842, "bond_order": 0.48, "charge": -0.6, "hydrogen_bonds_accepted": 1, "angle_from_the_leaving_atom": 83}, {"atoms": "Ge2–O10", "group": "OH", "length_ang": 1.82, "bond_order": 0.69, "charge": -0.82, "hydrogen_bonds_accepted": 1, "angle_from_the_leaving_atom": 77}], "other_changing_bonds": [{"atoms": "F8–H16", "length_ang": 1.056, "bond_order": 0.5}, {"atoms": "O11–H16", "length_ang": 1.325, "bond_order": 0.33}]}, "the products' complex"], "barrier_at_25_C_kJ_per_mol": {"ωB97M-V": 42.7, "PBE0-D3(BJ)": 46.8, "r²SCAN-D4": 37.1, "LC-ωPBE-D3(BJ)": 51.0, "ωB97M-V in C-PCM": 33.9}}, "a_third_path": {"mechanism": "associative: the centre takes a new group, and the bond breaks afterwards", "points": ["the reactants' complex", "saddle 1", "intermediate 1", {"point": "saddle 7", "what": "Between the two ends of its descents, Ge2–F8 forms and H12 moves from F8 to O9.", "unstable_mode_per_cm": "124i", "that_mode_mostly_changes": ["Ge2–F8", "O9–H12", "F8–H12"], "free_energy_at_25_C_kJ_per_mol": {"ωB97M-V": 29.5, "PBE0-D3(BJ)": 40.6, "r²SCAN-D4": 19.0, "LC-ωPBE-D3(BJ)": 44.3, "ωB97M-V in C-PCM": 18.7}, "energy_without_thermal_terms_by_ωB97M-V_kJ_per_mol": -49.6, "centre": "Ge2", "centre's_charge": 1.47, "centre's_neighbours": [{"atoms": "Ge2–O5", "group": "O(Ge), which leaves", "length_ang": 1.82, "bond_order": 0.68, "charge": -0.9, "hydrogen_bonds_accepted": 1}, {"atoms": "Ge2–O1", "group": "OH", "length_ang": 1.827, "bond_order": 0.7, "charge": -0.88, "hydrogen_bonds_accepted": 0, "angle_from_the_leaving_atom": 160}, {"atoms": "Ge2–Cl3", "group": "Cl", "length_ang": 2.264, "bond_order": 0.69, "charge": -0.46, "hydrogen_bonds_accepted": 0, "angle_from_the_leaving_atom": 99}, {"atoms": "Ge2–Cl4", "group": "Cl", "length_ang": 2.308, "bond_order": 0.65, "charge": -0.48, "hydrogen_bonds_accepted": 0, "angle_from_the_leaving_atom": 90}, {"atoms": "Ge2–F7", "group": "F", "length_ang": 1.863, "bond_order": 0.47, "charge": -0.63, "hydrogen_bonds_accepted": 0, "angle_from_the_leaving_atom": 90}, {"atoms": "Ge2–F8", "group": "FH", "length_ang": 2.412, "bond_order": 0.15, "charge": -0.57, "hydrogen_bonds_accepted": 0, "angle_from_the_leaving_atom": 80}], "other_changing_bonds": [{"atoms": "F8–H12", "length_ang": 1.093, "bond_order": 0.45}, {"atoms": "O9–H12", "length_ang": 1.268, "bond_order": 0.37}]}, {"point": "intermediate 5", "what": "an adduct", "molecules": "Ge₂H₄O₂Cl₂F₂²⁻ + H₃O⁺ + 2 H₂O", "free_energy_at_25_C_kJ_per_mol": {"ωB97M-V": 25.4, "PBE0-D3(BJ)": 34.5, "r²SCAN-D4": 8.3, "LC-ωPBE-D3(BJ)": 40.8, "ωB97M-V in C-PCM": 6.5}, "energy_without_thermal_terms_by_ωB97M-V_kJ_per_mol": -68.1, "centre": "Ge2", "centre's_charge": 1.51, "centre's_neighbours": [{"atoms": "Ge2–O5", "group": "O(Ge), which leaves", "length_ang": 1.854, "bond_order": 0.61, "charge": -0.92, "hydrogen_bonds_accepted": 1}, {"atoms": "Ge2–O1", "group": "OH", "length_ang": 1.874, "bond_order": 0.59, "charge": -0.86, "hydrogen_bonds_accepted": 1, "angle_from_the_leaving_atom": 91}, {"atoms": "Ge2–Cl3", "group": "Cl", "length_ang": 2.364, "bond_order": 0.58, "charge": -0.52, "hydrogen_bonds_accepted": 0, "angle_from_the_leaving_atom": 94}, {"atoms": "Ge2–Cl4", "group": "Cl", "length_ang": 2.347, "bond_order": 0.62, "charge": -0.51, "hydrogen_bonds_accepted": 0, "angle_from_the_leaving_atom": 91}, {"atoms": "Ge2–F7", "group": "F", "length_ang": 1.909, "bond_order": 0.42, "charge": -0.59, "hydrogen_bonds_accepted": 1, "angle_from_the_leaving_atom": 91}, {"atoms": "Ge2–F8", "group": "F", "length_ang": 1.854, "bond_order": 0.5, "charge": -0.63, "hydrogen_bonds_accepted": 0, "angle_from_the_leaving_atom": 177}]}, {"point": "saddle 8", "what": "Between the two ends of its descents, H18 moves from O9 to O10 and H20 moves from O10 to O5.", "unstable_mode_per_cm": "624i", "that_mode_mostly_changes": ["O9–H18", "O10–H18"], "free_energy_at_25_C_kJ_per_mol": {"ωB97M-V": 24.9, "PBE0-D3(BJ)": 31.8, "r²SCAN-D4": 4.4, "LC-ωPBE-D3(BJ)": 38.4, "ωB97M-V in C-PCM": 6.0}, "energy_without_thermal_terms_by_ωB97M-V_kJ_per_mol": -61.0, "note": "By ωB97M-V, with the thermal terms, it lies under a neighbouring minimum, and so is no barrier from that side.", "centre": "Ge2", "centre's_charge": 1.51, "centre's_neighbours": [{"atoms": "Ge2–O5", "group": "O(Ge), which leaves", "length_ang": 1.871, "bond_order": 0.58, "charge": -0.9, "hydrogen_bonds_accepted": 1}, {"atoms": "Ge2–O1", "group": "OH", "length_ang": 1.87, "bond_order": 0.59, "charge": -0.86, "hydrogen_bonds_accepted": 1, "angle_from_the_leaving_atom": 90}, {"atoms": "Ge2–Cl3", "group": "Cl", "length_ang": 2.368, "bond_order": 0.57, "charge": -0.52, "hydrogen_bonds_accepted": 0, "angle_from_the_leaving_atom": 93}, {"atoms": "Ge2–Cl4", "group": "Cl", "length_ang": 2.348, "bond_order": 0.62, "charge": -0.52, "hydrogen_bonds_accepted": 0, "angle_from_the_leaving_atom": 91}, {"atoms": "Ge2–F7", "group": "F", "length_ang": 1.884, "bond_order": 0.45, "charge": -0.61, "hydrogen_bonds_accepted": 1, "angle_from_the_leaving_atom": 91}, {"atoms": "Ge2–F8", "group": "F", "length_ang": 1.855, "bond_order": 0.49, "charge": -0.64, "hydrogen_bonds_accepted": 0, "angle_from_the_leaving_atom": 178}], "other_changing_bonds": [{"atoms": "O5–H20", "length_ang": 1.48, "bond_order": 0.21}, {"atoms": "O9–H18", "length_ang": 1.237, "bond_order": 0.4}, {"atoms": "O10–H18", "length_ang": 1.186, "bond_order": 0.44}, {"atoms": "O10–H20", "length_ang": 1.044, "bond_order": 0.62}]}, "intermediate 2", "saddle 3", "the products' complex"], "barrier_at_25_C_kJ_per_mol": {"ωB97M-V": 42.7, "PBE0-D3(BJ)": 46.8, "r²SCAN-D4": 37.1, "LC-ωPBE-D3(BJ)": 51.0, "ωB97M-V in C-PCM": 33.9}}, "other_minima": [{"point": "intermediate 6", "what": "an adduct", "molecules": "Ge₂H₅O₂Cl₂F₂⁻ + 3 H₂O", "free_energy_at_25_C_kJ_per_mol": {"ωB97M-V": -5.3, "PBE0-D3(BJ)": 9.9, "r²SCAN-D4": -13.5, "LC-ωPBE-D3(BJ)": 12.1, "ωB97M-V in C-PCM": -20.6}, "energy_without_thermal_terms_by_ωB97M-V_kJ_per_mol": -99.7, "centre": "Ge2", "centre's_charge": 1.51, "centre's_neighbours": [{"atoms": "Ge2–O5", "group": "O(Ge), which leaves", "length_ang": 1.843, "bond_order": 0.63, "charge": -0.92, "hydrogen_bonds_accepted": 1}, {"atoms": "Ge2–O1", "group": "OH₂", "length_ang": 2.029, "bond_order": 0.39, "charge": -0.69, "hydrogen_bonds_accepted": 0, "angle_from_the_leaving_atom": 90}, {"atoms": "Ge2–Cl3", "group": "Cl", "length_ang": 2.308, "bond_order": 0.65, "charge": -0.48, "hydrogen_bonds_accepted": 0, "angle_from_the_leaving_atom": 95}, {"atoms": "Ge2–Cl4", "group": "Cl", "length_ang": 2.335, "bond_order": 0.61, "charge": -0.49, "hydrogen_bonds_accepted": 0, "angle_from_the_leaving_atom": 93}, {"atoms": "Ge2–F7", "group": "F", "length_ang": 1.832, "bond_order": 0.51, "charge": -0.63, "hydrogen_bonds_accepted": 0, "angle_from_the_leaving_atom": 90}, {"atoms": "Ge2–F8", "group": "F", "length_ang": 1.836, "bond_order": 0.51, "charge": -0.63, "hydrogen_bonds_accepted": 0, "angle_from_the_leaving_atom": 174}]}], "net_reaction": {"about": "That bond's reaction with the neutral reagent, between separate molecules in the continuum with no explicit water, each at 1 mol/L but for water, which is pure. Against eight measured equilibria, ωB97M-V's net reactions are 28 kJ/mol (109%) too favourable for the four in which HF replaces a borate's OH, and 6 (47%) off on average for the rest. Against the NBS tables (Wagman et al., J. Phys. Chem. Ref. Data 11, Suppl. 2, 1982), ωB97M-V in SMD hydrates a lone HF 14 kJ/mol (43%) too weakly, and a water 4 kJ/mol (16%) too strongly, which by itself makes the side with HF too high.", "smiles": "F + [OH][Ge]([Cl])([Cl])[O][GeH3] >> [OH][GeH3] + [OH][Ge]([F])([Cl])[Cl]", "free_energy_at_25_C_kJ_per_mol": {"ωB97M-V": -10.1, "PBE0-D3(BJ)": -8.7, "r²SCAN-D4": -13.7, "LC-ωPBE-D3(BJ)": -8.3, "CCSD(T)": -4.8, "ωB97M-V in C-PCM": -7.1}, "energy_without_thermal_terms_by_ωB97M-V_kJ_per_mol": -1.4}, "other_saddles_or_held_points": {"about": "These are the structures' own B3LYP-D4 energies, with no thermal terms, above the reactants' complex. None is on the paths above.", "list": [{"between": ["intermediate 6", "intermediate 2"], "is_a_saddle": true, "energy_kJ_per_mol": 2.6, "changing_bonds_ang": ["O–H 1.44", "O–H 1.14", "O–H 1.06", "O–H 1.29"]}, {"between": ["intermediate 1", "an adduct"], "is_a_saddle": true, "energy_kJ_per_mol": 28.5, "changing_bonds_ang": ["Ge–O 3.17", "O–H 1.35", "F–H 1.04"]}, {"between": ["intermediate 6", "intermediate 1"], "is_a_saddle": true, "energy_kJ_per_mol": 31.2, "changing_bonds_ang": ["Ge–F 2.40", "F–H 1.05", "O–H 1.34"]}, {"between": ["the products' complex", "an adduct"], "is_a_saddle": true, "energy_kJ_per_mol": 37.6, "changing_bonds_ang": ["O–H 1.33", "Ge–O 2.92", "F–H 1.06"]}]}, "starts_in_the_search": 9120, "series": ["Ge–OGeH₃, with OH or Cl on the centre, in which what changes is the number of Cl groups on the centre", "GeCl₂(OH)–OGeH₃ with each etchant"], "structures_ang": {"the separate cluster": ["O 2.680 0.138 0.016", "Ge 1.029 0.119 -0.609", "Cl 0.608 1.936 -1.713", "Cl 0.748 -1.526 -1.992", "O 0.010 -0.037 0.787", "Ge -1.814 -0.193 1.002", "H 3.353 0.245 -0.679", "H -2.238 -1.447 0.227", "H -1.949 -0.330 2.520", "H -2.428 1.096 0.440"], "the reactants' complex": ["O 0.999 2.051 0.766", "Ge 1.153 0.653 1.804", "Cl 0.649 1.300 3.802", "Cl 3.191 -0.088 1.845", "O 0.092 -0.658 1.304", "Ge -0.367 -2.230 2.176", "F -0.728 2.078 -3.177", "F -1.706 0.097 -2.544", "O 1.527 1.449 -1.736", "O 0.493 -1.116 -1.508", "O -2.336 0.365 0.094", "H 1.206 1.842 -0.204", "H -1.525 -1.856 3.107", "H -0.770 -3.141 1.016", "H 0.891 -2.686 2.925", "H -1.206 1.154 -2.894", "H 1.308 0.485 -1.698", "H 0.339 -1.056 -0.544", "H -0.342 -0.782 -1.908", "H 0.800 1.816 -2.285", "H -2.147 0.274 -0.866", "H -1.520 0.049 0.526"], "saddle 1": ["O 1.911 -0.147 1.099", "Ge 0.948 1.302 0.844", "Cl 2.416 2.799 0.141", "Cl 0.320 2.115 2.747", "O -0.226 1.380 -0.459", "Ge -2.069 1.377 -0.414", "F -0.888 -0.458 1.527", "F -2.425 -0.520 3.275", "O 3.005 -0.953 -1.205", "O -0.552 -2.396 -0.206", "O 0.479 -0.795 -2.197", "H 2.381 -0.429 0.259", "H -2.539 -0.037 -0.762", "H -2.524 1.880 0.958", "H -2.397 2.379 -1.535", "H -1.739 -0.482 2.509", "H 3.567 -0.275 -1.611", "H 2.140 -0.904 -1.694", "H -1.425 -2.770 -0.396", "H -0.716 -1.688 0.471", "H 0.078 -1.442 -1.564", "H 0.256 0.065 -1.787"], "intermediate 1": ["O -1.453 0.087 -2.171", "Ge -1.662 -0.480 -0.470", "Cl -3.629 -0.443 0.524", "Cl -2.036 -2.679 -1.273", "O -0.251 -0.969 0.502", "Ge 0.024 -2.488 1.490", "F 2.510 1.947 1.373", "F -1.392 1.286 0.024", "O 0.968 1.372 -2.566", "O 1.990 0.323 -0.292", "O -0.122 2.129 2.323", "H -1.557 -0.656 -2.788", "H 0.650 -3.541 0.568", "H 1.002 -2.001 2.569", "H -1.330 -2.920 2.065", "H 2.288 1.239 0.626", "H 0.071 0.971 -2.486", "H 0.821 2.329 -2.510", "H 1.683 0.762 -1.131", "H 1.192 -0.175 0.028", "H 0.820 2.108 2.066", "H -0.589 1.801 1.528"], "saddle 2": ["O -2.149 1.812 -0.583", "Ge -0.465 1.220 -0.978", "Cl 0.094 2.679 -2.617", "Cl 0.327 2.467 0.793", "O 1.064 0.230 -0.959", "Ge 1.328 -1.261 -1.976", "F -1.227 -0.005 -2.153", "F -1.099 -0.431 0.632", "O 0.562 -1.406 1.976", "O 2.613 -0.041 1.186", "O -3.209 0.307 2.195", "H -0.277 -0.929 1.281", "H 2.776 -1.641 -1.618", "H 1.198 -0.895 -3.461", "H 0.346 -2.361 -1.547", "H 2.097 0.201 0.366", "H -2.767 1.315 -1.142", "H 0.692 -2.337 1.727", "H 2.681 0.782 1.694", "H 1.428 -0.917 1.753", "H -3.551 1.135 1.825", "H -2.460 0.074 1.606"], "intermediate 2": ["O 1.886 0.015 0.788", "Ge 0.909 -1.470 0.241", "Cl 2.060 -2.835 1.726", "Cl -0.406 -3.233 -0.494", "O -0.012 -0.296 -1.022", "Ge 0.398 -0.085 -2.822", "F 2.085 -1.820 -1.132", "F -0.409 -1.096 1.495", "O 0.606 2.273 1.529", "O -1.468 1.615 -0.108", "O -2.951 -0.201 1.364", "H 1.146 3.016 1.220", "H 1.804 0.515 -2.894", "H 0.273 -1.477 -3.440", "H -0.695 0.886 -3.283", "H -0.802 1.982 0.527", "H 2.497 -0.246 1.493", "H 1.112 1.456 1.267", "H -2.119 1.129 0.449", "H -0.605 0.452 -0.644", "H -2.074 -0.628 1.483", "H -3.233 0.048 2.257"], "saddle 3": ["O 1.196 0.122 1.533", "Ge 1.724 -1.177 0.394", "Cl 3.264 -2.324 1.502", "Cl 1.668 -2.225 -1.598", "O -0.253 0.364 -1.065", "Ge -0.329 0.476 -2.886", "F 2.870 0.037 -0.351", "F 0.293 -2.212 0.890", "O 0.708 2.515 0.390", "O -2.498 -0.296 0.295", "O -1.269 -0.115 2.740", "H 0.018 2.959 0.907", "H -1.216 1.686 -3.229", "H 1.100 0.656 -3.421", "H -0.963 -0.849 -3.320", "H -2.728 -1.210 0.068", "H 0.345 -0.093 1.990", "H 0.006 1.225 -0.659", "H -1.694 -0.092 -0.252", "H 0.958 1.718 0.925", "H -1.791 -0.232 1.905", "H -1.411 -0.932 3.241"], "the products' complex": ["O 1.268 0.018 1.704", "Ge 1.888 -1.384 0.788", "Cl 2.948 -3.017 1.820", "Cl 1.640 -1.543 -1.397", "O -1.221 1.104 -1.311", "Ge -0.842 0.846 -3.075", "F 3.471 -0.485 0.546", "F 0.284 -2.313 1.005", "O 0.868 2.198 0.075", "O -2.027 -1.005 0.193", "O -1.305 0.076 2.606", "H 0.593 2.943 0.630", "H -1.779 1.774 -3.867", "H 0.636 1.197 -3.299", "H -1.147 -0.632 -3.361", "H -1.239 -1.571 0.305", "H 0.345 -0.093 2.055", "H -0.472 1.538 -0.828", "H -1.725 -0.262 -0.392", "H 1.063 1.464 0.707", "H -1.719 -0.297 1.787", "H -1.529 -0.553 3.309"], "saddle 4": ["O 0.629 1.262 1.622", "Ge -1.127 1.230 1.121", "Cl -1.748 1.217 3.344", "Cl -1.670 3.315 0.633", "O -0.571 0.653 -0.540", "Ge -1.596 -0.229 -1.784", "F -2.702 0.374 0.803", "F 1.463 1.491 -1.480", "O 2.004 -1.097 1.161", "O -0.636 -1.810 1.589", "O 2.631 -0.992 -1.577", "H 0.704 1.479 2.565", "H -0.632 -0.336 -2.974", "H -1.962 -1.604 -1.214", "H -2.821 0.638 -2.100", "H 0.581 1.153 -1.045", "H 0.318 -1.678 1.381", "H -1.031 -2.101 0.754", "H 2.242 -1.127 0.207", "H 2.035 -1.553 -2.096", "H 1.630 -0.197 1.296", "H 2.260 -0.088 -1.666"], "intermediate 3": ["O -0.291 0.390 1.830", "Ge 1.335 -0.475 0.867", "Cl 1.931 -1.308 2.973", "Cl 3.246 -1.295 -0.116", "O 0.733 0.311 -0.714", "Ge 0.880 2.091 -1.105", "F 2.156 1.113 1.324", "F 0.126 -0.983 -2.628", "O -2.387 0.638 0.283", "O 0.269 -1.949 0.550", "O -1.986 -1.753 -0.928", "H -0.055 1.274 2.155", "H 0.228 2.892 0.029", "H 2.364 2.432 -1.297", "H 0.093 2.213 -2.420", "H -1.534 -1.543 -1.766", "H -2.353 -0.223 -0.214", "H 0.379 -2.597 1.262", "H -3.220 0.618 0.779", "H -1.220 -1.918 -0.321", "H -1.106 0.512 1.238", "H 0.412 -0.441 -1.782"], "saddle 5": ["O -0.262 0.554 1.716", "Ge 1.220 -0.308 1.008", "Cl 1.853 -1.080 3.112", "Cl 2.990 -1.440 -0.011", "O 0.714 0.415 -0.715", "Ge 1.006 2.166 -1.244", "F 2.285 1.180 1.193", "F -0.166 -0.918 -2.514", "O -2.540 0.652 0.299", "O 0.143 -1.901 0.711", "O -1.775 -1.680 -0.745", "H -0.363 0.331 2.653", "H 0.462 3.053 -0.124", "H 2.509 2.326 -1.492", "H 0.183 2.254 -2.535", "H -1.258 -1.406 -1.572", "H -2.204 -0.839 -0.414", "H 0.689 -2.630 0.373", "H -3.294 0.637 0.907", "H -0.824 -1.818 0.024", "H -1.729 0.662 0.879", "H 0.359 -0.210 -1.508"], "intermediate 4": ["O -1.019 0.629 -1.317", "Ge 0.813 0.209 -1.291", "Cl 1.296 2.463 -1.694", "Cl 3.088 -0.299 -1.097", "O 0.821 0.648 0.663", "Ge 2.154 1.198 1.833", "F 0.868 -0.104 -3.102", "F -2.896 -0.752 -1.891", "O -1.923 -2.147 0.399", "O 0.348 -1.542 -0.909", "O -1.346 -0.014 1.966", "H -1.160 1.546 -1.599", "H 2.992 2.211 1.058", "H 2.921 -0.058 2.255", "H 1.342 1.815 2.978", "H -2.076 -0.169 -1.673", "H -1.678 -0.794 1.444", "H 1.138 -2.064 -0.705", "H -2.558 -1.842 -0.275", "H -0.043 0.406 1.138", "H -1.049 -2.005 -0.054", "H -2.032 0.666 1.873"], "saddle 6": ["O 2.562 0.930 0.044", "Ge 1.759 -0.662 0.330", "Cl 1.919 -0.351 2.663", "Cl 3.392 -2.159 0.153", "O -0.295 1.237 0.452", "Ge -0.288 2.539 1.726", "F 1.351 -0.679 -1.466", "F -2.874 0.377 -0.206", "O -0.624 -1.363 -3.199", "O 0.272 -1.679 0.592", "O -1.970 -1.721 -0.874", "H 2.760 1.356 0.893", "H -1.197 3.680 1.231", "H -0.811 1.945 3.045", "H 1.178 2.972 1.823", "H -2.509 -0.561 -0.524", "H -1.619 -1.621 -1.798", "H 0.096 -1.771 1.542", "H -0.890 -0.580 -3.705", "H -1.145 -1.764 -0.318", "H 0.142 -1.070 -2.660", "H -1.209 0.944 0.258"], "saddle 7": ["O -2.549 2.500 -0.740", "Ge -0.859 1.844 -0.965", "Cl -0.101 3.216 -2.600", "Cl -0.177 3.137 0.821", "O 0.616 0.798 -0.760", "Ge 0.937 -0.721 -1.714", "F -1.559 0.602 -2.164", "F -1.704 0.272 0.656", "O -0.178 -0.749 2.141", "O 2.033 0.628 1.510", "O 0.307 -3.255 1.274", "H -0.991 -0.205 1.333", "H 2.318 -1.149 -1.187", "H 0.990 -0.380 -3.211", "H -0.131 -1.777 -1.392", "H 1.566 0.823 0.653", "H -3.126 2.019 -1.355", "H -0.012 -1.684 1.842", "H 2.059 1.475 1.978", "H 0.689 -0.268 2.024", "H 0.239 -3.229 0.305", "H -0.366 -3.898 1.550"], "intermediate 5": ["O -0.319 -0.565 1.873", "Ge -0.370 -1.716 0.395", "Cl 1.407 -3.036 1.225", "Cl -0.611 -3.126 -1.465", "O 0.750 -0.586 -0.557", "Ge 2.443 -0.102 -0.129", "F -1.908 -0.794 -0.261", "F -1.560 -2.797 1.319", "O -1.733 1.680 -0.670", "O -0.050 1.043 -2.470", "O -0.306 2.026 1.389", "H -0.914 -0.895 2.562", "H 2.623 1.238 -0.867", "H 3.419 -1.158 -0.676", "H 2.588 0.079 1.388", "H -1.159 1.949 0.158", "H -1.940 0.706 -0.481", "H -1.082 1.589 -1.465", "H -0.496 0.579 -3.195", "H 0.266 0.327 -1.839", "H -0.743 2.502 2.112", "H -0.305 1.055 1.654"], "saddle 8": ["O -0.319 -0.557 1.838", "Ge -0.371 -1.718 0.373", "Cl 1.422 -3.017 1.214", "Cl -0.565 -3.142 -1.484", "O 0.775 -0.586 -0.579", "Ge 2.487 -0.138 -0.158", "F -1.886 -0.822 -0.299", "F -1.545 -2.813 1.302", "O -1.815 1.745 -0.727", "O -0.116 1.034 -2.284", "O -0.308 2.077 1.413", "H -0.897 -0.895 2.538", "H 2.688 1.188 -0.916", "H 3.432 -1.224 -0.695", "H 2.625 0.059 1.356", "H -1.281 2.023 0.081", "H -2.067 0.811 -0.500", "H -0.970 1.474 -1.589", "H -0.529 0.585 -3.040", "H 0.266 0.294 -1.654", "H -0.712 2.521 2.173", "H -0.313 1.101 1.637"], "intermediate 6": ["O -1.516 -0.715 -0.494", "Ge 0.149 -1.872 -0.443", "Cl 1.950 -3.314 -0.499", "Cl -0.533 -2.509 1.697", "O 1.122 -0.437 0.182", "Ge 1.970 -0.230 1.770", "F 0.438 -1.308 -2.162", "F -0.941 -3.179 -1.131", "O -1.559 1.287 1.284", "O -1.530 1.124 -2.443", "O 0.331 1.982 -0.638", "H -1.557 -0.139 -1.313", "H 0.955 0.257 2.819", "H 3.009 0.866 1.468", "H 2.641 -1.546 2.187", "H -1.092 1.061 2.104", "H -1.556 -0.058 0.261", "H -0.894 1.775 0.748", "H -0.848 1.612 -1.921", "H -2.331 1.666 -2.383", "H 0.708 1.087 -0.403", "H 1.082 2.590 -0.692"]}, "run_times": ["search by a learned potential (OrbMol-v2) plus a model of solvation, 2 runs (12 to 22 atoms): 333 to 1,398 s each on 16 vCPUs (AMD EPYC).", "convergence of saddles, with the descents to their ends, by B3LYP-D4 in C-PCM water, in PySCF, 12 runs (22 atoms): 250 to 792 s each on 8 vCPUs (AMD EPYC, Intel Xeon).", "relaxation of the lowest candidates by B3LYP-D4 in C-PCM water, in PySCF, 10 runs (22 atoms): 44 to 466 s each on 8 vCPUs (AMD EPYC, Intel Xeon).", "vibrations by B3LYP-D4 in C-PCM water, in PySCF, 17 runs (10 to 22 atoms): 121 to 1,170 s each on 16 vCPUs (AMD EPYC, Intel Xeon).", "def2-TZVPD single points in PySCF, in four functionals in SMD water, and in ωB97M-V also in C-PCM and a vacuum, 23 runs (2 to 22 atoms): 11 to 1,341 s each on 4 vCPUs (AMD EPYC, Intel Xeon).", "search by a learned potential (OrbMol-v2) plus a model of solvation, 4 runs (2 to 10 atoms): 11 to 208 s each on 4 vCPUs (AMD EPYC, Intel Xeon).", "relaxation of the lowest candidates by B3LYP-D4 in C-PCM water, in PySCF, 5 runs (2 to 12 atoms): 12 to 227 s each on 4 vCPUs (AMD EPYC).", "vibrations by B3LYP-D4 in C-PCM water, in PySCF, 4 runs (2 to 12 atoms): 7 to 189 s each on 4 vCPUs (AMD EPYC)."]}